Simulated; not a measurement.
{"formula": "GeSeS", "space_group": "P2_1/c", "property": "self-trapping of a carrier as a small polaron", "of": {"carrier": "hole"}, "method": {"name": "r²SCAN+rVV10 supercell at one k-point, searched from several distortions in PBEsol, with the carrier's self-interaction avoided by taking its energy from an orbital of the distorted, neutral cell and its forces from a run with a twentieth of it, and corrected for the cell's size", "program": "VASP 6.6.1, with our DFT code for the permittivities, and pydefect 0.10.1 for the correction", "known_error": "In 34 cases in oxides and halides, of which only three were free holes, it agreed with measurement on whether a carrier traps itself."}, "notes": ["A starting distortion around a single atom was calculated for Se and S, and for no other element.", "The remaining notes are on the crystal's structure and ground state.", "The gap in r²SCAN+rVV10 is typically 20 to 30% too narrow, by our tests."], "values": {"trapping_energy_eV": 0.0}, "structure": {"cell": {"a": 6.207, "b": 8.434, "c": 5.989, "beta": 99.86}, "sites": [["Ge", "4e", 0.1269, 0.1388, 0.1275], ["Se", "4e", 0.2529, 0.6076, 0.5073], ["S", "4e", 0.2533, 0.1385, 0.4985]], "relaxed_in": "r²SCAN+rVV10", "starting_structure": "a calculated one, made by putting other elements into a structure from the Materials Project or the Crystallography Open Database and relaxing it with the learned potential PET-OMat"}, "ground_state": {"method": "r²SCAN+rVV10", "program": "our DFT code", "energy_above_hull_meV_per_atom": 7, "magnetic_order": "none"}, "notes_on_the_results": {"notes": ["The supercell has 48 atoms, and its images lie 11.5 Å apart. In that cell, at one mean-value k-point, away from Γ, VASP relaxed five starting distortions with PBEsol, and then with r²SCAN+rVV10 the two lowest that stayed localised and the likeliest that didn't. In r²SCAN+rVV10, at that k-point, the undistorted cell's highest filled orbital is 55% on Se, 39% on S and 6% on Ge, counting only what lies within spheres about the atoms. The hole's level is the energy of the highest filled orbital of the distorted, neutral cell.", "A localised hole is only metastable, and costs 0.03 eV more than a free one at the valence-band top. So the trapping energy is given as 0, though that cost is within this method's error. Its level lies 0.48 eV above that edge, and the distortion costs 0.51 eV.", "51% of its orbital is on one Se, with 22% on one S nearby. The Se's 2 bonds to Ge, of 2.38 Å, lengthen by 0.07 Å. The Se moves 0.42 Å relative to those neighbours. Of the atoms that hold it, one S and one Se close from 3.67 to 3.13 Å.", "These energies already include pydefect's correction for the cell's small size, mostly for the ions' polarisation beyond it. It lowers the hole's energy by 0.08 eV and deepens its level by 0.15 eV, but those parts depend on the supercell, and only the totals belong to the crystal. The correction uses a high-frequency permittivity of 5.1 to 6.1 by axis, and a static permittivity of 5.7 to 8.2 by axis."]}, "run_times": {"this_property": ["Our DFT code, r²SCAN single point, 2 runs (12 atoms): 9 s (36 k-points) and 17 s (126 k-points) on 4 vCPUs (AMD EPYC).", "Our DFT code, r²SCAN single point with band energies, 2 runs (12 atoms, 36 k-points): 8 s (bands at 56 k-points) and 12 s (bands at 95 k-points) on 16 vCPUs (AMD EPYC).", "Our DFT code, r²SCAN single point with band energies, 2 runs (12 atoms, 36 k-points): 13 s (bands at 30 k-points) and 16 s (bands at 10 k-points) on 4 vCPUs (AMD EPYC).", "Our DFT code, r²SCAN DFPT Γ-point phonons, permittivity and Born charges with their ground state (12 atoms, 60 k-points, further k-points of its own for the field's response): 53 s on 16 vCPUs (AMD EPYC).", "pydefect, finite-size charge corrections, 6 runs: 2 to 5 s each on 4 vCPUs (AMD EPYC), summing to 20 s."]}}